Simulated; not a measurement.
{"formula": "Pb2CoTeO6", "space_group": "R-3", "property": "orbital make-up of the electronic states", "method": {"name": "r²SCAN+U (U = 2.3 eV on Co), with Löwdin's projections of the states", "program": "our DFT code", "known_error": "In our tests on eleven compounds of Cr to Ni, VASP's U, which acts on other orbitals than our DFT code's, gave the d states 1 to 9 points more of the valence edge, in one made the lowest empty state another band's, and moved the d states' centre up by up to 0.4 eV and the anion's p down by up to 0.6 in the five where those were compared, while another choice of orbitals often changes a share by 10 to 60% of itself."}, "notes": ["Our DFT code projects the states on free atoms' orbitals, made orthogonal by Löwdin's method, and our own script averages over energy, so counts and shares are approximate.", "A shell's centre is the mean energy of the middle 80% of its filled states, over all its element's atoms, and its marks are the means around their 10% and 90% points. Its count includes its share of the bonds, so a formally empty shell has one too.", "What a shell has below the lowest energy that is counted, as in the 2s bands of N, O and F, is left out, so its count can be short.", "Energies are from the valence-band top, and states are counted down to −12 eV, or −17 for Pb 6s and Te 5s. A shell may have gaps between its marks, so its centre is a mean and needn't be a level. Weight in a distant band can pull a mark far out, and the centre too.", "The U lowers the filled states of the shell that it acts on and raises the empty ones, so these figures depend on its size.", "The shares of the highest filled and the lowest empty state are means over any states that are degenerate with them. Those within 0.3 eV can differ, since a flatter band nearby can outweigh that state.", "The rest of the states lies in shells that aren't named, such as most elements' outer s, or in no orbital, as between the atoms. Most metals' empty p shells aren't projected on, so their neighbours' counts and shares take in part of that weight.", "These states are calculated without spin–orbit coupling, which would split Pb 6p and Te 5p.", "The remaining notes are on the crystal's structure and ground state.", "In our tests on oxides, the gap in r²SCAN with a U missed measured ones by 0.5 eV on average, and was about as often too wide as too narrow.", "r²SCAN+U can choose the wrong magnetic order, or give one to a crystal that really has none."], "caution": "The crystal's structure or ground state is in some doubt; see the notes after the results.", "structure": {"cell": {"a": 5.706, "c": 13.754}, "sites": [["Pb", "6c", 0, 0, 0.2529], ["Co", "3a", 0, 0, 0], ["Te", "3b", 0, 0, 0.5], ["O", "18f", 0.0192, 0.4615, 0.2481]], "relaxed_in": "r²SCAN+U (U = 2.3 eV on Co)", "starting_structure": "a calculated one from the Materials Project"}, "values": {"filled_shells": {"Pb 6s": {"electrons_per_atom": 1.9, "centre_eV": -5.56, "lower_mark_eV": -7.4, "upper_mark_eV": -0.6}, "Pb 6p": {"electrons_per_atom": 0.9, "centre_eV": -3.36, "lower_mark_eV": -5.6, "upper_mark_eV": -1.5}, "Co 3d": {"electrons_per_atom": 7.1, "centre_eV": -2.71, "lower_mark_eV": -5.2, "upper_mark_eV": -0.4}, "Te 5s": {"electrons_per_atom": 0.7, "centre_eV": -9.91, "lower_mark_eV": -10.3, "upper_mark_eV": -7.8}, "Te 5p": {"electrons_per_atom": 1.2, "centre_eV": -5.94, "lower_mark_eV": -6.8, "upper_mark_eV": -3.7}, "O 2p": {"electrons_per_atom": 5.0, "centre_eV": -2.74, "lower_mark_eV": -6.4, "upper_mark_eV": -0.7}}, "shares_within_0.3_eV_of_the_valence_band_top_percent": {"O 2p": 54, "Co 3d": 33, "Pb 6s": 10, "Pb 6p": 1, "the rest": 1}, "shares_within_0.3_eV_of_the_conduction_band_bottom_percent": {"O 2p": 35, "Te 5s": 30, "Co 3d": 3, "Pb 6s": 3, "Pb 6p": 1, "the rest": 28}, "shares_of_the_highest_filled_state_percent": {"O 2p": 53, "Co 3d": 35, "Pb 6s": 10, "the rest": 1}, "shares_of_the_lowest_empty_state_percent": {"O 2p": 35, "Te 5s": 30, "Pb 6s": 3, "Co 3d": 2, "the rest": 30}}, "ground_state": {"method": "r²SCAN+U", "program": "our DFT code", "energy_above_hull_meV_per_atom": 28, "magnetic_order": "antiferromagnetic"}, "notes_on_the_results": {"notes": ["The remaining notes are on the crystal's structure and ground state.", "In its magnetic order, a distortion shifts atoms by up to 0.01 Å, which is averaged out in the structure that is given.", "The electrons with a U may settle in several states, and this is the lowest that a search found in this cell."]}, "run_times": {"this_property": ["Our DFT code, r²SCAN+U single point with density of states (20 atoms, 75 k-points, 700-point k-mesh for the density of states, spin-polarised): 2.7 min on 16 vCPUs (AMD EPYC)."]}}